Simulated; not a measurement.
{"property": "core-level binding energies and their shifts (XPS)", "surface": "bare Ru(0001)", "species": "What this step leaves on the surface.", "step": "Dissociative adsorption, on bare Ru(0001): H₂O dissociates at a bond to H", "equation": "H₂O → OH* + H*", "notation": "A star marks what is bound to the surface.", "molecules": ["H₂O, water"], "structure_from": "r²SCAN+rVV10 in our DFT code relaxed it, after a search with a learned potential. In that functional the step's energy is -1.33 eV, where a negative one is downhill. That doesn't show that the step occurs, and the product may have lower forms.", "series": ["Core levels after a step on several surfaces: H₂O dissociates at a bond to H, changing the surface", "Core levels after a step on bare Ru(0001): HY dissociates at a bond to H, changing the molecule HY"], "slab": "The slab was cut from the bulk crystal, with 4 atomic layers. The lowest 2 are held at the bulk's places. Here its cell has 64 Ru, O and 2 H in all, on 1.01 nm², which makes 0.99 of the added species per nm².", "definition": "A binding energy is the energy that takes one electron out of that atom's core shell, with the other electrons relaxed and the nuclei held, as in the main line of an X-ray photoelectron spectrum (XPS). It counts from the Fermi level. For a shift from a gas, the clean face's work function is added. A shift is this line less the other, so that a positive one is a higher binding energy. Its initial-state part is the change in the depth of the shell's Kohn–Sham level without a hole, and its final-state part is the rest, which is negative where the hole is better screened. Satellites, multiplets and vibrations are left out.", "method": "Plane-wave PAW DFT in VASP 6.6.1, in r²SCAN, RPBE and PBEsol, all on that one structure, with a cutoff of 450 eV, real-space projectors, Gaussian smearing of 0.15 eV, a shifted 3×3 mesh, and the Coulomb kernel cut off across the vacuum. The PAW files are Ru, O and H. Each energy is the difference of two self-consistent total energies, with and without the hole (ΔSCF). The hole is spherical and has no spin, and the rest of the core is frozen. The runs have no spin. The electron goes to the Fermi level. Our own classical correction, for a charge and its mirror image with the calculated dipole, takes out the repulsion of the hole's periodic images. Charges are Bader's, from critic2, and count the hole's own. They're only a rough guide to a shift, since a hole makes its atom's basin swell, and the border between two atoms of one element moves easily. So a species' gain of Bader electrons overstates what the hole draws from the slab, most of all where its atom is bonded to the surface. A bond here is a distance within about 0.4 Å of the sum of two covalent radii.", "scale": "The calculation gives only differences, so each functional is made to match one measured line of each element, which no shift depends on: O 1s at 539.9 eV in H2O gas (as given by Ozaki et al., 2016); Ru 3d5/2 at 280 eV from the Fermi level in ruthenium (as given by the X-Ray Data Booklet).", "known_errors": "Our lab check was on faces of metals, clean and with atoms or small molecules. r²SCAN missed 19 measured shifts of the substrate's own top atoms by 0.07 eV on average, or 20% of their mean size (RPBE by 0.06 eV and PBEsol by 0.06 eV), and by 0.1 at most, and had the right sign in 15 of the 15 of 0.2 eV or more. It missed 34 binding energies by 0.20 eV on average, or 0.05% (RPBE by 0.26 eV and PBEsol by 0.27 eV), and by 0.7 at most. In a change of those from one species or surface to another it missed by 0.29 eV, or 23% of the changes' mean size. That met our own marks. On the molecules by which we chose the PAW files, r²SCAN's shifts differed on average from those of all-electron PySCF, whose whole core relaxes, by 0.03 eV for O (2%; 8 molecules; 0.05 eV in the final-state part alone) and 0.34 eV for Ru (5%; 3 molecules; 0.07 eV in the final-state part alone). In tests on Al, Cu or Ru, a line moved by 0.02 eV on average and 0.07 at most with the holes twice as far apart, at the same coverage (6 holes, in PBEsol); by 0.01 eV on average and 0.02 at most with a finer k-mesh (6 holes, in PBEsol); by 0.04 eV on average and 0.14 at most with a cutoff of 600 eV and exact projectors (6 holes, in r²SCAN). At the top of a tall species the holes' distance moved one by 0.11 eV. No thicker slab of a metal was tested. No shift of a surface species from a free molecule was checked against measurements, and such a one also has the error of the face's vacuum level. The lines are for this coverage, and include the field of the species in the other cells. In three PBEsol tests outside metals, a quarter of the coverage moved a line by 0.14 to 0.37 eV, or 14 to 27% of the species' change to the vacuum level. A line also depends on its structure: bonds 0.02 Å shorter moved one molecule's Hf 4f by 0.22 eV.", "substrate": {"about": "Its own lines are of a hole in a supercell of 96 atoms of the bulk crystal, at the slab's calculated lattice. The scales' crystals have lattices of their own, so even a pure metal's line can differ a little from the one that sets its scale.", "binding_energy_eV": {"Ru 3d5/2": {"r²SCAN": 279.99, "RPBE": 280.0, "PBEsol": 279.99}}, "clean_face's_work_function_eV": {"r²SCAN": 5.05, "RPBE": 4.87, "PBEsol": 5.17}, "work_function_with_the_species_in_r²SCAN_eV": 4.59}, "lines": [{"line": "O 1s", "atom": "O1", "which_is": "O in OH, bonded to H, and to 3 Ru of the surface", "atoms_like_it_with_itself": 1, "bond_lengths_ang": {"H": [0.96], "surface Ru": [2.17, 2.17, 2.18]}, "height_over_the_clean_face's_outermost_heavy_atom_ang": 1.5, "binding_energy_eV": {"r²SCAN": 531.43, "RPBE": 531.46, "PBEsol": 531.62}, "shifts": [{"from": "free H2O's O bonded to 2 H", "eV": {"r²SCAN": -3.42, "RPBE": -3.57, "PBEsol": -3.11}, "initial-state_part_in_r²SCAN_eV": 1.79, "final-state_part_in_r²SCAN_eV": -5.21}], "in_r²SCAN": {"bader_charge_without_and_with_the_hole_e": [-1.2, -0.84], "species'_gain_of_bader_electrons_with_the_hole": 0.5, "correction_for_the_hole's_images_already_included_eV": -0.01}}, {"line": "Ru 3d5/2", "atom": "Ru2", "which_is": "surface Ru bonded to 9 Ru, and to O of the species", "atoms_like_it_with_itself": 3, "bond_lengths_ang": {"Ru": "2.59 to 2.73", "species O": [2.17]}, "height_over_the_clean_face's_outermost_heavy_atom_ang": 0.0, "binding_energy_eV": {"r²SCAN": 279.78, "RPBE": 279.79, "PBEsol": 279.82}, "shifts": [{"from": "the substrate's own line", "eV": {"r²SCAN": -0.21, "RPBE": -0.2, "PBEsol": -0.18}, "initial-state_part_in_r²SCAN_eV": -0.14, "final-state_part_in_r²SCAN_eV": -0.07}], "in_r²SCAN": {"bader_charge_without_and_with_the_hole_e": [0.13, -0.15], "correction_for_the_hole's_images_already_included_eV": 0.0}}, {"line": "Ru 3d5/2", "atom": "Ru3", "which_is": "surface Ru bonded to H and 9 Ru", "atoms_like_it_with_itself": 3, "bond_lengths_ang": {"H": [1.91], "Ru": "2.59 to 2.73"}, "height_over_the_clean_face's_outermost_heavy_atom_ang": 0.0, "binding_energy_eV": {"r²SCAN": 279.7, "RPBE": 279.71, "PBEsol": 279.72}, "shifts": [{"from": "the substrate's own line", "eV": {"r²SCAN": -0.29, "RPBE": -0.29, "PBEsol": -0.27}, "initial-state_part_in_r²SCAN_eV": -0.22, "final-state_part_in_r²SCAN_eV": -0.07}], "in_r²SCAN": {"bader_charge_without_and_with_the_hole_e": [0.02, -0.26], "range_of_the_like_atoms'_initial-state_shifts_from_this_one_eV": [-0.09, 0.0], "correction_for_the_hole's_images_already_included_eV": 0.0}}], "agreement_of_the_functionals": {"shifts_whose_sign_they_agree_on": 3, "shifts_whose_sign_they_disagree_on": 0, "their_mean_span": "0.17 eV, or 13% of the shifts' mean size"}, "clean_face's_top_atoms'_binding_energies_in_r²SCAN_eV": ["Ru bonded to 9 Ru, 0.0 Å deep: 279.65", "Ru bonded to 12 Ru, 2.0 Å deep: 280.16"], "structure": {"about": "In Å, with z along the outward normal. The atoms with lines are numbered, and the rest of the species and the slab's nearest atoms follow.", "cell_ang": [[10.788, 0.0, 0.0], [-5.394, 9.343, 0.0], [0.0, 0.0, 19.0]], "atoms": ["O1 0.00 0.00 0.00", "Ru2 -0.01 -1.54 -1.53", "Ru3 5.40 -1.55 -1.53", "H 0.00 0.00 0.96", "H 4.04 -2.34 -0.45", "Ru 1.33 0.78 -1.53", "Ru -1.34 0.77 -1.53", "Ru -0.01 -3.12 -3.59", "Ru -1.36 -0.78 -3.60", "Ru 5.39 -3.11 -3.59", "Ru 4.04 -0.77 -3.59", "Ru 6.74 -0.77 -3.60", "Ru 1.34 -0.78 -3.61", "Ru 8.05 -1.58 -1.55", "Ru 6.72 0.78 -1.55", "Ru 2.71 -1.57 -1.53", "Ru 6.74 -3.89 -1.55", "Ru 4.05 0.80 -1.55", "Ru 1.34 -3.90 -1.55", "Ru -1.36 -3.90 -1.55", "Ru 4.04 -3.91 -1.53", "Ru 5.39 -6.18 -1.55"]}, "run_times": ["the ground state of a slab in VASP, in PBEsol and then RPBE and then r²SCAN (67 atoms): 872 s on 16 vCPUs (AMD EPYC).", "a core hole of a slab in VASP, in PBEsol and then RPBE and then r²SCAN, 3 runs (67 atoms): 1,181 to 1,446 s each on 16 vCPUs (AMD EPYC)."]}